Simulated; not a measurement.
{"formula": "MgV4O4(PO4)4", "space_group": "P-1", "property": "effective masses", "method": {"name": "r²SCAN+U without spin–orbit coupling or phonons, as the bare bands' conductivity masses, averaged over each edge's carriers at 300 K", "program": "The DFT code and BoltzTraP2 26.3.1"}, "notes": ["A carrier's mass is the harmonic mean over directions.", "The distance to the next band is the least at one k-point, among the states within 0.1 eV of the edge.", "A density-of-states mass is that of one band with both spins which would hold as many carriers.", "The moments are held in their order, which a real crystal may have lost at 300 K. Another order, even of nearly the same energy, can halve or double a heavy mass.", "Values are capped at 50 mₑ. A heavier mass is only rough, and the interpolation's noise can make it far too light.", "The calculated cell is nearly 2 copies of a smaller one. That folds the bands, so the next band can be the same one, brought from another wavevector.", "These masses can depend strongly on the U, and with the same U two codes differed by a quarter in one of our tests. Real carriers in such a crystal may hop as small polarons, which are left out.", "The remaining notes are on the crystal's structure and ground state.", "r²SCAN+U can choose the wrong magnetic order, or give one to a crystal that really has none.", "A U can give moments to a compound with one d electron that really has none, as it does the metal SrVO₃, and VO₂, whose ions really pair."], "caution": "Some of these results are doubtful; see the notes after them.", "values": {"electron_mass_mₑ": 5.3, "electron_masses_by_direction_mₑ": {"at 8° from [110]": 3.1, "at 12° from [1−10]": 4.5, "at 2° from the normal to the ab plane": 34}, "electron_density_of_states_mass_mₑ": 4.1, "effective_density_of_conduction_states_at_300_K_per_cm3": 2.1e+20, "distance_to_the_next_conduction_band_of_its_spin_eV": 0.01, "distance_to_the_conduction_bottom_of_the_other_spin_eV": 0.15, "hole_mass_mₑ": 21, "hole_masses_by_direction_mₑ": {"at 33° from the normal to the bc plane": 8.0, "at 16° from [111]": "over 50", "at 25° from [01−1]": "over 50"}, "hole_density_of_states_mass_mₑ": 12, "effective_density_of_valence_states_at_300_K_per_cm3": 1.1e+21, "distance_to_the_next_valence_band_of_its_spin_eV": 0.04, "distance_to_the_valence_top_of_the_other_spin_eV": 0.81}, "structure": {"cell": {"a": 5.182, "b": 7.191, "c": 10.008, "alpha": 70.08, "beta": 76.36, "gamma": 69.27}, "sites": [["Mg", "1a", 0, 0, 0], ["V", "1d", 0.5, 0, 0], ["V", "1g", 0, 0.5, 0.5], ["V", "2i", 0.4805, 0.2537, 0.2596], ["P", "2i", 0.1206, 0.9409, 0.3169], ["P", "2i", 0.1317, 0.4493, 0.8142], ["O", "2i", 0.1281, 0.7291, 0.4265], ["O", "2i", 0.1636, 0.2414, 0.9316], ["O", "2i", 0.1674, 0.4102, 0.1601], ["O", "2i", 0.1934, 0.416, 0.6657], ["O", "2i", 0.1826, 0.9214, 0.6719], ["O", "2i", 0.2144, 0.9133, 0.1648], ["O", "2i", 0.3148, 0.0282, 0.3516], ["O", "2i", 0.3377, 0.5449, 0.8351], ["O", "2i", 0.33, 0.348, 0.3982], ["O", "2i", 0.3999, 0.8692, 0.9076]], "relaxed_in": "r²SCAN+U (U = 1 eV on V)", "starting_structure": "a calculated one from the Alexandria database"}, "ground_state": {"method": "r²SCAN+U", "program": "dft", "energy_above_hull_meV_per_atom": 64, "magnetic_order": "ferromagnetic", "kind_of_order_is_decided_in_this_method": false}, "notes_on_the_results": {"notes": ["Holes: 7.98 mₑ at 33° from the normal to the bc plane, 72 at 16° from [111] and 250 at 25° from [01−1], with a harmonic mean of 20.9. Their density-of-states mass, that of one band with both spins which would hold as many carriers as all their valleys do, is 12.1 mₑ. At the edge's own wavevector, the next band of its spin lies 0.14 eV lower. Among the states within 0.1 eV of the edge, that vertical distance falls to about 0.04 eV. The other spin's edge lies about 0.81 eV lower.", "The gap of these bands, 1.03 eV, is well under HSE06's, 2.44, but HSE06 can overstate the gaps of such compounds, so either may be the nearer.", "A check of the slopes at some points suggests that the interpolation makes the holes about 8% too heavy.", "The remaining notes are on the crystal's structure and ground state.", "The magnetic order is undecided, since the lowest states are too close to rank with confidence.", "The gap depends on the order: in r²SCAN+U and on the same k-points, another state, with opposed spins and no net moment, has a gap that is 0.09 eV wider."], "on_the_method": {"known_error": "We have no test on magnets or on bands as narrow as its electrons' and holes', whose masses depend strongly on the functional and the U, and whose real carriers often hop as small polarons."}}, "run_times": {"this_property": ["r²SCAN+U single point with band energies, 6 runs (29 atoms, 144 k-points, spin-polarised): from 36 s (bands at 1 k-point) to 1.7 min (bands at 320 k-points) on 16 vCPUs (AMD EPYC), summing to 7.3 min.", "BoltzTraP2, band interpolation and Boltzmann transport (29 atoms, 8 bands, 608 irreducible k-points): 7 s on 4 vCPUs (AMD EPYC).", "Together these used 2.0 vCPU-hours."]}}